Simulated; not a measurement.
{"formula": "Ta6SnSb", "space_group": "Pm-3", "property": "Mössbauer parameters", "of": {"nucleus": "121Sb"}, "method": {"name": "r²SCAN", "program": "dft", "known_error": "In our tests its isomer shifts missed 16 measured ones by 0.5 mm/s on average, and its quadrupole couplings missed 83 measured ones of various elements, three of them Sb's, by 10% in the median."}, "notes": ["The parameters are for atoms at rest. Velocities are for the γ ray of 37.13 keV.", "The isomer shift is against InSb, from the density at the nucleus by a straight line that is fitted to the measured shifts of 16 sites. In our tests that line put InSb itself at +0.47 mm/s, and not at zero. How well it ranks similar crystals hasn't been tested.", "The values leave out spin–orbit coupling."], "values": {"sites": {"Sb": {"isomer_shift_mm_per_s": 3.73, "quadrupole_coupling_mm_per_s": 0}}}, "structure": {"cell": {"a": 5.282}, "sites": [["Ta", "6f", 0.2511, 0, 0.5], ["Sn", "1a", 0, 0, 0], ["Sb", "1b", 0.5, 0.5, 0.5]], "relaxed_in": "r²SCAN", "starting_structure": "a calculated one from the Open Quantum Materials Database"}, "ground_state": {"method": "r²SCAN", "program": "dft", "energy_above_hull_meV_per_atom": 0, "magnetic_order": "none"}, "notes_on_the_results": {"notes": ["By Löwdin's projections, Sb's valence shell holds 1.38 s and 3.52 p electrons. These counts move charge from anions to cations, so they compare only between sites with like neighbours, and to about 0.03 electron. In a few test crystals an s electron was worth about −19 mm/s of shift, and a p electron +1."]}, "run_times": {"this_property": ["r²SCAN single point with electric field gradients (8 atoms, 2,662 k-points): 8 s on 16 vCPUs (AMD EPYC).", "r²SCAN single point with electric field gradients (8 atoms, 1,372 k-points): 17 s on 4 vCPUs (AMD EPYC).", "r²SCAN single point (8 atoms, 686 k-points): 15 s on 4 vCPUs (AMD EPYC).", "Together these used 4.3 vCPU-minutes."]}}